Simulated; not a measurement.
{"formula": "Cu2HgSiS4", "space_group": "I-42m", "property": "Pockels effect", "method": {"name": "r²SCAN perturbation theory for χ⁽²⁾, the Raman tensors, the Born charges and the vibrations at Γ, in a clamped cell at 0 K and at low optical frequency", "program": "The DFT code, with our own scripts for combining those by Veithen, Gonze and Ghosez's formula", "known_error": "The error of these figures isn't known, since our tests against measurement counted no such run."}, "notes": ["Copper's filled 3d levels lie too high in r²SCAN, which often makes the gap far too narrow, so the electrons' response may be several times too large.", "The values leave out spin–orbit coupling.", "The remaining notes are on the crystal's structure and ground state.", "r²SCAN puts Cu's and Ag's filled d levels too high, so such a compound's gap is typically 0.6 to 1.1 eV too narrow, and can close."], "values": {"largest_r_pm_per_V": null, "largest_n3r_pm_per_V": null, "largest_n3r_over_the_permittivity_along_the_field_pm_per_V": null}, "structure": {"cell": {"a": 5.467, "c": 10.276}, "sites": [["Cu", "4d", 0, 0.5, 0.25], ["Hg", "2a", 0, 0, 0], ["Si", "2b", 0, 0, 0.5], ["S", "8i", 0.2167, 0.2167, 0.3692]], "relaxed_in": "r²SCAN", "starting_structure": "a calculated one from the Alexandria database"}, "ground_state": {"method": "r²SCAN", "program": "dft", "energy_above_hull_meV_per_atom": 0, "magnetic_order": "none"}, "notes_on_the_results": {"notes": ["This run failed a check, so its figures are only in these notes, as calculated, and aren't given as values. In r²SCAN the least direct gap is only 0.70 eV, just under our limit of 0.7 eV, below which a response of third order depends strongly on the gap, and may not be converged.", "The electrons' response keeps r²SCAN's own gap, which is about 0.7 eV on its k-mesh, though a mesh can miss the band edges. The cell is clamped, as above its acoustic resonances, so the part that a piezoelectric strain adds is left out.", "r in pm/V, with its electrons' and its ions' parts in brackets, and x, y and z along a, b and c: r₄₁ = +4.01 (+1.61, +2.40), r₆₃ = +3.21 (+1.45, +1.76), and symmetry gives the rest.", "The largest coefficient for any polarisation of the light and direction of the field is 4.38 pm/V, for light polarised at θ = 51° from z and φ = 45° from x, and a field at θ = 64° from z and φ = 45° from x. The clamped permittivity along that field is 13.6.", "Of that coefficient, taken as positive, the electrons give +1.80 pm/V and the ions +2.58. The ions' largest parts come from the vibrations at 164 cm⁻¹ (+1.41 pm/V, with its kinetic energy 45% on S, 30% on Cu and 17% on Si), 278 cm⁻¹ (+0.67 pm/V, with 78% on S, 12% on Si and 10% on Cu) and 56 cm⁻¹ (+0.41 pm/V, with 56% on Hg, 18% on Cu, 16% on S and 10% on Si).", "The electrons' refractive index n at low frequency is 2.939 for light polarised across c and 2.790 along it. A field E changes the refractive index n by −n³rE/2.", "The product n³r reaches 105 pm/V, for about the same light and field as r.", "The ratio of n³r to the clamped permittivity along the field reaches 8.26 pm/V, for light polarised at θ = 62° from z and φ = 45° from x, and a field at θ = 36° from z and φ = 45° from x. There n is 2.905, the clamped permittivity is 11.8, and r is 3.97 pm/V, of which the electrons give +1.69 pm/V and the ions +2.27. The ions' largest parts come from the vibrations at 56 cm⁻¹ (+1.01 pm/V, with its kinetic energy 56% on Hg, 18% on Cu, 16% on S and 10% on Si) and 164 cm⁻¹ (+0.76 pm/V, with 45% on S, 30% on Cu and 17% on Si)."]}, "run_times": {"this_property": ["r²SCAN DFPT Raman tensors and χ⁽²⁾ with their ground state (8 atoms, 5×5×5 k-mesh, 10×10×10 k-mesh for the density and further k-points of its own for the field's response): 6.0 min on 16 vCPUs (AMD EPYC).", "r²SCAN DFPT Γ-point phonons, permittivity and Born charges with their ground state (8 atoms, 245 k-points, 980-point k-mesh for the density and further k-points of its own for the field's response): 65 s on 16 vCPUs (AMD EPYC).", "Together these used 1.9 vCPU-hours."]}}